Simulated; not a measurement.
{"reaction": "Hf(NiPr2)(OMe)3 → Hf(OMe)3 + NiPr2", "what": "Loss of NiPr2 from (diisopropylamido)trimethoxohafnium as a radical, in the gas", "ligands": {"NiPr2": "diisopropylamido", "OMe": "methoxo"}, "about": "Each species is calculated as one uncharged molecule in vacuum, in its lowest form found, whatever its form in a real solid, liquid or vapour. Molecules are chosen to fill series, and some have never been made.", "series": ["Loss of NiPr2 from M(NiPr2)(OMe)3 as a radical, in the gas", "Loss of X from Hf(OMe)3X as a radical, in the gas", "Loss of NiPr2 from Hf(NiPr2)Z3 as a radical, in the gas"], "method": {"program": "The DFT code, in Gaussian basis sets, with all electrons and scalar relativity (X2C).", "structures": "Shapes, conformers and spins were searched with the learned potential OrbMol-v2. The lowest few of each spin were then relaxed in PBE0-D3(BJ), which also gave the harmonic vibrations. That used x2c-TZVPPall on C and H, and the energies' basis on other atoms.", "energies": "Single points on those structures, each with a search for lower electronic states, in x2c-TZVPPall (quadruple zeta from K on) with added diffuse functions, and with no counterpoise correction. Open shells are unrestricted, and so is a singlet where that lowers it. Each species has the spin that is lowest in ωB97M-V, which is the main method. ωB97M(2) is a double hybrid. Its second-order term can fail badly for a partly filled d shell, above all in the first row.", "CCSD(T)": "On restricted Hartree–Fock orbitals, in x2c-TZVPPall, plus MP2's change on going to x2c-QZVPPall with added diffuse functions. Hf to Hg instead have cc-pwCVTZ-PP and cc-pwCVQZ-PP, with core potentials. The valence is correlated, with any shells just under it, and the rest is frozen. It isn't extrapolated to a complete basis.", "thermal_terms": "An ideal gas at 1 bar, of rigid rotors with PBE0-D3(BJ)'s unscaled harmonic vibrations. The entropy of modes under about 100 cm⁻¹ is damped by Grimme's formula. Only one conformer counts, so entropies and free energies of floppy molecules are rough. All the methods share these terms, and the spin–orbit shift.", "charges_and_bond_orders": "Intrinsic charges and spin populations come from the DFT code's own form of intrinsic atomic orbitals, and bond orders are Wiberg–Mayer indices in similar orbitals.", "spin_orbit_coupling": "Its shift is that of self-consistent two-component PBE0, in a triple-zeta basis with spin–orbit core potentials on heavy atoms. A light degenerate radical has its first-order lowering instead, and a free F, Cl or Br atom has its hydride's shift plus that lowering (an atom's from the DFT code's built-in PBE atom)."}, "check_against_measurements": "This reaction counts as unchecked, as the check had too few cases like it. On 30 measured transition metals' bond enthalpies (nearly all to F, Cl or methyl, and none of them to Zr or Hf), ωB97M-V is off by a mean of 18 kJ/mol (4.8%), and passes the marks that were set beforehand.", "check_of_the_search": "Of 139 random reactions that were searched again, with 2.5 times the effort and other random starts, 0 of 263 species and 2 of 32 saddles came out over 4 kJ/mol lower. The largest fall in a barrier was 41 kJ/mol (13%). The reaction enthalpies moved by a mean of 0.1 kJ/mol (0.04%). That leaves out 1 whose repeat hadn't ended.", "products_less_reactants": {"enthalpy_at_298_K_kJ_per_mol": {"ωB97M-V": 378.1, "PBE0-D3(BJ)": 357.7, "r²SCAN-D4": 346.8, "ωB97M(2)": 380.5, "CCSD(T)": 381.2}, "agreement": "The 5 values agree on its sign. They span 34 kJ/mol, or 9% of ωB97M-V's.", "its_parts_kJ_per_mol": {"ωB97M-V electronic energy": 385.2, "spin–orbit shift": 0.3, "PBE0-D3(BJ) zero-point energy": -7.7, "heating to 298 K": 0.4}, "PBE0-D3(BJ)_entropy_at_298_K_J_per_mol_K": 207, "ωB97M-V_Gibbs_energy_at_1_bar_kJ_per_mol": {"298 K": 316, "500 K": 272, "700 K": 228}, "D3(BJ)_dispersion's_part_of_PBE0's_value_kJ_per_mol": 29.2}, "the_broken_bond_in_PBE0-D3(BJ)": {"ligand": "NiPr2", "distances_Å": {"Hf–N": 2.052}, "bond_order": 0.92, "relaxed_force_constant_N_per_m": 285, "ligand's_intrinsic_charge_e": -0.36, "ligand's_Bader_charge_e": -0.6, "electronic_energy_to_part_the_unrelaxed_fragments_kJ_per_mol": 401, "their_relaxation_afterwards_kJ_per_mol": {"the rest": -26, "the ligand": -11}}, "ceilings_on_the_rate": {"method": "A rough ceiling, as no path was searched: the equilibrium constant, times the rate at which the two products would rejoin if every collision of hard spheres 5 Å across did so, and at most kT/h. A barrier to rejoining, a change of spin or the need to line up makes the real rate lower, perhaps by powers of ten. It's the forward rate alone, in the high-pressure limit, so a small molecule at a reactor's pressure can be far slower, and a surface far faster. The rates aren't checked against measurements, and an error of 10 kJ/mol changes one 8-fold at 300 °C. The methods share their entropies, whose error can be tenfold too, and isn't in the spread.", "200 °C": {"log10_of_the_rate_per_s": {"ωB97M-V": -21.0, "PBE0-D3(BJ)": -18.8, "r²SCAN-D4": -17.6, "ωB97M(2)": -21.3, "CCSD(T)": -21.3}, "spread_across_methods_in_powers_of_ten": 3.8, "in_ωB97M-V": {"set_by": "the products' parting", "ΔH_kJ_per_mol": 376, "log10_of_the_prefactor_of_exp(−ΔH/RT)_per_s": 20.5}}, "300 °C": {"log10_of_the_rate_per_s": {"ωB97M-V": -13.7, "PBE0-D3(BJ)": -11.8, "r²SCAN-D4": -10.8, "ωB97M(2)": -13.9, "CCSD(T)": -14.0}, "spread_across_methods_in_powers_of_ten": 3.1, "in_ωB97M-V": {"set_by": "the products' parting", "ΔH_kJ_per_mol": 375, "log10_of_the_prefactor_of_exp(−ΔH/RT)_per_s": 20.5}}, "400 °C": {"log10_of_the_rate_per_s": {"ωB97M-V": -8.5, "PBE0-D3(BJ)": -7.0, "r²SCAN-D4": -6.1, "ωB97M(2)": -8.7, "CCSD(T)": -8.8}, "spread_across_methods_in_powers_of_ten": 2.7, "in_ωB97M-V": {"set_by": "the products' parting", "ΔH_kJ_per_mol": 373, "log10_of_the_prefactor_of_exp(−ΔH/RT)_per_s": 20.4}}}, "species": [{"species": "Hf(NiPr2)(OMe)3", "name": "(diisopropylamido)trimethoxohafnium", "formula": "C9H23HfNO3", "spin": "singlet", "starts_relaxed": {"by the learned potential": 48, "by DFT, until clearly higher": 2}, "in_PBE0-D3(BJ)": {"bonds_to_the_centre": [{"ligand": "NiPr2", "count": 1, "distances_Å": {"Hf–N": 2.052}, "bond_order": 0.92, "relaxed_force_constant_N_per_m": 285, "ligand's_intrinsic_charge_e": -0.36}, {"ligand": "OMe", "count": 2, "distances_Å": {"Hf–O": 1.912}, "bond_order": 1.01, "relaxed_force_constant_N_per_m": 400, "ligand's_intrinsic_charge_e": -0.36}, {"ligand": "OMe", "count": 1, "distances_Å": {"Hf–O": 1.923}, "bond_order": 0.95, "relaxed_force_constant_N_per_m": 379, "ligand's_intrinsic_charge_e": -0.4}], "angles_degrees": {"N–Hf–O": [106, 110, 111], "O–Hf–O": [110, 111]}, "centre's_charge_e": {"intrinsic": 1.51, "Bader": 2.63}, "dipole_moment_D": 0.31, "highest_filled_level_eV": -5.79, "orbital_gap_eV": 5.55, "zero_point_energy_kJ_per_mol": 834.9, "entropy_at_298_K_J_per_mol_K": 665, "strongest_harmonic_infrared_bands_[cm⁻¹,km/mol]": [[1198, 128], [1226, 1399], [2994, 277], [3004, 134], [3068, 149]], "atoms_Å": "Hf 0.000 0.000 0.000; C -2.287 -2.010 0.654; C -2.888 -0.623 0.823; C -3.272 -0.393 2.282; N -1.986 0.403 0.318; C -2.635 1.700 0.122; C -2.528 2.161 -1.327; C -2.108 2.769 1.072; H -1.367 -2.119 1.242; H -2.061 -2.219 -0.393; H -2.977 -2.775 1.012; H -3.812 -0.596 0.224; H -3.988 -1.145 2.624; H -3.726 0.589 2.423; H -2.381 -0.447 2.913; H -3.703 1.566 0.338; H -3.069 3.097 -1.485; H -2.936 1.406 -2.001; H -1.482 2.330 -1.597; H -2.203 2.448 2.110; H -1.052 2.965 0.874; H -2.654 3.708 0.949; C 1.595 2.759 -0.795; O 0.808 1.678 -0.434; H 0.984 3.665 -0.873; H 2.075 2.589 -1.764; H 2.377 2.940 -0.051; C 1.171 -1.313 2.789; O 0.774 -0.730 1.600; H 2.036 -1.966 2.635; H 0.364 -1.918 3.220; H 1.449 -0.550 3.524; C 0.191 -2.183 -2.458; O 0.241 -1.230 -1.458; H -0.694 -2.822 -2.353; H 0.150 -1.712 -3.446; H 1.076 -2.828 -2.427"}}, {"species": "Hf(OMe)3", "name": "trimethoxohafnium", "formula": "C3H9HfO3", "spin": "doublet", "⟨S²⟩_in_ωB97M-V": 0.751, "starts_relaxed": {"by the learned potential": 32, "by DFT, until clearly higher": 1}, "in_PBE0-D3(BJ)": {"bonds_to_the_centre": [{"ligand": "OMe", "count": 3, "distances_Å": {"Hf–O": 1.909}, "bond_order": 1.01, "relaxed_force_constant_N_per_m": 411, "ligand's_intrinsic_charge_e": -0.38}], "angles_degrees": {"O–Hf–O": [120]}, "centre's_charge_e": {"intrinsic": 1.15, "Bader": 2.07}, "centre's_intrinsic_spin_population": 1.04, "dipole_moment_D": 0.01, "highest_filled_level_eV": -4.47, "orbital_gap_eV": 3.16, "zero_point_energy_kJ_per_mol": 324.6, "entropy_at_298_K_J_per_mol_K": 483, "strongest_harmonic_infrared_bands_[cm⁻¹,km/mol]": [[174, 31], [493, 152], [1222, 1393], [3010, 346], [3079, 203]], "atoms_Å": "Hf 0.000 0.000 0.000; C -3.050 -1.047 0.682; O -1.767 -0.606 0.394; H -3.733 -0.807 -0.138; H -3.430 -0.573 1.593; H -3.061 -2.131 0.830; C 1.439 -0.848 -2.841; O 0.834 -0.495 -1.644; H 0.697 -1.205 -3.563; H 2.171 -1.646 -2.682; H 1.959 0.009 -3.280; C 1.607 1.897 2.164; O 0.934 1.097 1.252; H 0.916 2.586 2.661; H 2.382 2.488 1.666; H 2.087 1.282 2.932"}}, {"species": "NiPr2", "name": "diisopropylaminyl radical", "formula": "C6H14N", "smiles": "CC(C)[N]C(C)C", "spin": "doublet", "⟨S²⟩_in_ωB97M-V": 0.754}], "run_times": ["search over shapes, conformers and spins, with the learned potential OrbMol-v2, 3 runs (16 to 37 atoms): 61 to 480 s each on 4 vCPUs (AMD EPYC).", "PBE0-D3(BJ) relaxations and vibrations, in the DFT code (37 atoms): 1,048 s on 16 vCPUs (AMD EPYC).", "single points in four functionals, with PBE0's charges and bond orders, in the DFT code (37 atoms): 347 s on 16 vCPUs (AMD EPYC).", "PBE0-D3(BJ) relaxations and vibrations, in the DFT code, 2 runs (16 to 21 atoms): 71 to 288 s each on 8 vCPUs (AMD EPYC).", "single points in four functionals, with PBE0's charges and bond orders, in the DFT code, 2 runs (16 to 21 atoms): 65 to 140 s each on 8 vCPUs (AMD EPYC).", "PBE0 single points without and with spin–orbit coupling, in the DFT code (37 atoms): 43 s on 16 vCPUs (AMD EPYC).", "CCSD(T) in a triple-zeta basis, and MP2 in a quadruple-zeta one, in the DFT code (37 atoms): 93 s on one H200.", "PBE0 single points without and with spin–orbit coupling, in the DFT code, 2 runs (16 to 21 atoms): 48 to 93 s each on 8 vCPUs (AMD EPYC).", "CCSD(T) in a triple-zeta basis, and MP2 in a quadruple-zeta one, in the DFT code, in which at least one calculation stopped for want of memory, 2 runs (16 to 21 atoms): 104 to 110 s each on 16 vCPUs (AMD EPYC).", "CCSD(T) in a triple-zeta basis, and MP2 in a quadruple-zeta one, in the DFT code, 2 runs (16 to 21 atoms): 586 to 1,003 s each on 32 vCPUs (AMD EPYC).", "PBE0-D3(BJ) single points of the two unrelaxed fragments, in the DFT code (16 atoms): 16 s on 16 vCPUs (AMD EPYC)."]}